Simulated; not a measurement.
{"material": "monolayer MoSi₂N₄ on Mo(111)", "family": "contacts to monolayer semiconductors", "design": {"channel": "MoSi2N4", "contact": "Mo", "face": "(111)"}, "system": "monolayer MoSi₂N₄ on Mo(111)", "channel": "MoSi₂N₄", "contact": "Mo", "contact_structure": "bcc", "contact_face": "(111)", "method": "One unstrained sheet on a slab of the contact, relaxed in r²SCAN+rVV10 by our DFT code, with 0.1 eV of Gaussian smearing, from a structure that the learned potential PET-MAD had chosen and relaxed. The free sheet's HSE06 band edges, with spin–orbit shifts from r²SCAN in VASP, are placed by the electrostatic potential at the sheet's innermost atoms. The values are the cells' weighted mean.", "check_against_measurements": {"summary": "Against published spectra of 18 monolayers on clean conductors (such as those of Bruix et al.), hole barriers were 0.20 eV off (root mean square, and 0.64 at worst), and the change from one channel to another 0.13 eV off, while three monolayer transistors' electron barriers (Xing et al. and Liu et al.) were 0.16 to 0.63 eV under the calculated ones. The change from one contact to another is much less sure: in those spectra it was 0.23 eV off, no better than predicting no change (0.20), and in devices, mostly of thicker flakes that were calculated as one sheet, it was 0.34 eV off against 0.42, a gain that rests on one laboratory's series, with only 5 of 14 large calculated changes measured at half their size or more. One more measured contact gave no result, as its relaxation didn't settle. A later comparison, with one spectrum each of MoSSe, WSSe, PtTe₂, phosphorene, arsenene and PbI₂ (such as that of Sakano et al.), was worse: their hole barriers were 0.38 eV off (0.73 for phosphorene), and a change of channel 0.41 eV, against 0.73 for predicting none. Beyond those, only the dichalcogenides of Mo and W, PtSe₂, InSe and GaSe were compared. The other properties, the metallic compounds and most of the other contacts weren't.", "properties": {"electron barrier": {"bar": "missed, with an error of 0.23 eV in a change of contact in spectra, against 0.20 for predicting no change, though it met the bar in devices and, over all the spectra, for a change of channel", "least_change_taken_as_resolved": "0.45 eV"}, "hole barrier": {"bar": "missed, with an error of 0.23 eV in a change of contact in spectra, against 0.20 for predicting no change, though it met the bar in devices and, over all the spectra, for a change of channel", "least_change_taken_as_resolved": "0.45 eV"}}, "failed": {"a barrier's change between two contacts, against spectra": "an error in a change of 0.23 eV, against a bar of 0.40 and 0.20 for predicting no change, though it beat that against devices"}}, "limits": "This is an ideal, clean and static contact to an undoped sheet, unlike a metal that is evaporated straight onto one. The free sheet's edges are moved rigidly, which leaves out the contact's screening of the gap and the mixing of their states. Barriers read from transistors can be far lower. Only pure Fe, Co and Ni have spin, and no charge density wave is looked for, though a contact's free top layer can relax into one. The sheet can shift one thin slab's work function by up to about 0.3 eV.", "definitions": "The electron barrier is the sheet's conduction edge less the Fermi level, and the hole barrier the Fermi level less its valence edge. The spacing is between the two facing planes of atoms. The work of separation parts the two without letting either relax.", "free_sheet": {"structure": "MoSi₂N₄ type (α₁)", "lattice_A": [2.889, 2.889], "ionisation_energy_eV": 5.873, "electron_affinity_eV": 3.496}, "values": {"electron_barrier_eV": -0.013, "hole_barrier_eV": 2.39, "work_function_of_slab_underside_eV": 4.097, "vacuum_level_change_on_adding_sheet_eV": -0.64, "rigid_work_of_separation_J_per_m2": 0.516, "spacing_between_outer_planes_A": 2.671}, "cells": [{"contact_thickness": "9 planes", "contact_strains": [-0.0073, -0.0073], "area_A2": 50.61, "weight": 0.5, "values": {"electron_barrier_eV": -0.015, "hole_barrier_eV": 2.392, "work_function_of_slab_underside_eV": 4.1, "vacuum_level_change_on_adding_sheet_eV": -0.646, "rigid_work_of_separation_J_per_m2": 0.52, "spacing_between_outer_planes_A": 2.648}, "largest_force_eV_per_A": 0.013, "structure_from_learned_potential": {"cell_A": [[-1.445, 7.507, 0.0], [-5.779, -5.004, 0.0], [0.0, 0.0, 30.263]], "symbols": ["Mo", "N", "Si", "N", "N", "Si", "N", "Mo", "N", "Si", "N", "N", "Si", "N", "Mo", "N", "Si", "N", "N", "Si", "N", "Mo", "N", "Si", "N", "N", "Si", "N", "Mo", "N", "Si", "N", "N", "Si", "N", "Mo", "N", "Si", "N", "N", "Si", "N", "Mo", "N", "Si", "N", "N", "Si", "N", "Mo", "Mo", "Mo", "Mo", "Mo", "Mo", "Mo", "Mo", "Mo", "Mo", "Mo", "Mo", "Mo", "Mo", "Mo", "Mo", "Mo", "Mo", "Mo", "Mo", "Mo", "Mo", "Mo", "Mo", "Mo", "Mo", "Mo"], "positions_A": [[-5.302, -2.512, 19.76], [-5.306, -0.84, 21.025], [-5.305, -0.84, 22.76], [-3.86, -1.674, 23.261], [-5.307, -0.844, 18.509], [-5.322, -0.84, 16.822], [-3.877, -1.649, 16.195], [-6.749, -0.004, 19.775], [-6.749, 1.666, 21.024], [-6.75, 1.664, 22.76], [-5.305, 0.829, 23.263], [-6.742, 1.666, 18.509], [-6.735, 1.648, 16.822], [-5.294, 0.816, 16.265], [-3.861, -0.002, 19.765], [-3.86, 1.667, 21.021], [-3.861, 1.663, 22.758], [-2.416, 0.83, 23.261], [-3.863, 1.679, 18.491], [-3.85, 1.656, 16.79], [-2.412, 0.83, 16.279], [-5.301, 2.503, 19.76], [-5.306, 4.167, 21.015], [-5.306, 4.166, 22.755], [-3.862, 3.332, 23.261], [-5.305, 4.168, 18.442], [-5.302, 4.167, 16.732], [-3.827, 3.338, 16.197], [-0.972, -0.006, 19.765], [-0.97, 1.662, 21.021], [-0.972, 1.663, 22.758], [0.474, 0.831, 23.261], [-0.957, 1.661, 18.491], [-0.979, 1.661, 16.79], [0.467, 0.802, 16.196], [-2.413, 2.497, 19.765], [-2.419, 4.168, 21.025], [-2.417, 4.166, 22.76], [-0.972, 3.331, 23.263], [-2.42, 4.172, 18.51], [-2.405, 4.185, 16.824], [-0.985, 3.333, 16.266], [-3.866, 5.0, 19.76], [-3.864, 6.669, 21.021], [-3.861, 6.667, 22.758], [-2.416, 5.835, 23.263], [-3.871, 6.66, 18.491], [-3.854, 6.678, 16.791], [-2.403, 5.848, 16.268], [-0.003, 0.058, 13.908], [-2.936, 3.308, 13.91], [-4.288, -0.863, 13.91], [-4.832, 1.677, 13.105], [-0.468, 2.512, 13.106], [-1.926, -1.688, 13.104], [-2.408, 0.834, 12.296], [-5.297, 4.17, 12.296], [-6.742, 0.0, 12.296], [0.0, 0.0, 11.338], [-2.889, 3.336, 11.338], [-4.334, -0.834, 11.338], [-4.816, 1.668, 10.432], [-0.482, 2.502, 10.432], [-1.926, -1.668, 10.432], [-2.408, 0.834, 9.492], [-5.297, 4.17, 9.492], [-0.963, 5.004, 9.492], [0.0, 0.0, 8.494], [-2.889, 3.336, 8.494], [-4.334, -0.834, 8.494], [-4.816, 1.668, 7.72], [-0.482, 2.502, 7.72], [-3.371, 5.838, 7.72], [-2.408, 0.834, 7.0], [-3.852, -3.336, 7.0], [-0.963, 5.004, 7.0]]}, "structure_after_dft": {"cell_A": [[-1.445, 7.507, 0.0], [-5.779, -5.004, 0.0], [0.0, 0.0, 30.263]], "symbols": ["Mo", "N", "Si", "N", "N", "Si", "N", "Mo", "N", "Si", "N", "N", "Si", "N", "Mo", "N", "Si", "N", "N", "Si", "N", "Mo", "N", "Si", "N", "N", "Si", "N", "Mo", "N", "Si", "N", "N", "Si", "N", "Mo", "N", "Si", "N", "N", "Si", "N", "Mo", "N", "Si", "N", "N", "Si", "N", "Mo", "Mo", "Mo", "Mo", "Mo", "Mo", "Mo", "Mo", "Mo", "Mo", "Mo", "Mo", "Mo", "Mo", "Mo", "Mo", "Mo", "Mo", "Mo", "Mo", "Mo", "Mo", "Mo", "Mo", "Mo", "Mo", "Mo"], "positions_A": [[-5.318, -2.527, 19.846], [-5.319, -0.858, 21.094], [-5.32, -0.856, 22.828], [-3.876, -1.69, 23.323], [-5.319, -0.859, 18.615], [-5.334, -0.855, 16.9], [-3.89, -1.672, 16.326], [-6.765, -0.021, 19.857], [-6.764, 1.65, 21.094], [-6.765, 1.647, 22.828], [-5.32, 0.813, 23.324], [-6.763, 1.651, 18.615], [-6.759, 1.635, 16.9], [-5.317, 0.805, 16.398], [-3.877, -0.018, 19.85], [-3.876, 1.649, 21.092], [-3.876, 1.647, 22.827], [-2.432, 0.813, 23.322], [-3.875, 1.657, 18.602], [-3.871, 1.644, 16.874], [-2.432, 0.813, 16.394], [-5.319, 2.486, 19.846], [-5.321, 4.149, 21.088], [-5.321, 4.149, 22.825], [-3.877, 3.315, 23.323], [-5.321, 4.149, 18.567], [-5.32, 4.15, 16.829], [-3.854, 3.32, 16.328], [-0.989, -0.023, 19.85], [-0.985, 1.645, 21.092], [-0.986, 1.647, 22.827], [0.458, 0.814, 23.323], [-0.978, 1.64, 18.601], [-0.992, 1.644, 16.874], [0.451, 0.791, 16.324], [-2.429, 2.48, 19.851], [-2.434, 4.149, 21.094], [-2.432, 4.149, 22.828], [-0.987, 3.315, 23.324], [-2.435, 4.149, 18.616], [-2.425, 4.16, 16.902], [-0.996, 3.317, 16.398], [-3.881, 4.983, 19.846], [-3.878, 6.651, 21.092], [-3.876, 6.651, 22.827], [-2.431, 5.818, 23.324], [-3.886, 6.647, 18.602], [-3.875, 6.657, 16.875], [-2.426, 5.824, 16.4], [0.009, 0.032, 13.72], [-2.919, 3.328, 13.718], [-4.312, -0.857, 13.72], [-4.816, 1.666, 12.964], [-0.483, 2.503, 12.965], [-1.925, -1.666, 12.966], [-2.408, 0.834, 12.196], [-5.297, 4.17, 12.196], [-6.742, 0.0, 12.196], [0.0, 0.0, 11.196], [-2.889, 3.336, 11.196], [-4.334, -0.834, 11.196], [-4.816, 1.668, 10.292], [-0.482, 2.502, 10.292], [-1.926, -1.668, 10.292], [-2.408, 0.834, 9.366], [-5.297, 4.17, 9.366], [-0.963, 5.004, 9.366], [0.0, 0.0, 8.367], [-2.889, 3.336, 8.367], [-4.334, -0.834, 8.367], [-4.816, 1.668, 7.611], [-0.482, 2.502, 7.611], [-3.371, 5.838, 7.611], [-2.408, 0.834, 6.885], [-3.852, -3.336, 6.885], [-0.963, 5.004, 6.885]]}}, {"contact_thickness": "10 planes", "contact_strains": [-0.0073, -0.0073], "area_A2": 50.61, "weight": 0.5, "values": {"electron_barrier_eV": -0.011, "hole_barrier_eV": 2.388, "work_function_of_slab_underside_eV": 4.094, "vacuum_level_change_on_adding_sheet_eV": -0.634, "rigid_work_of_separation_J_per_m2": 0.512, "spacing_between_outer_planes_A": 2.693}, "largest_force_eV_per_A": 0.014, "structure_from_learned_potential": {"cell_A": [[-1.445, 7.507, 0.0], [-5.779, -5.004, 0.0], [0.0, 0.0, 31.16]], "symbols": ["Mo", "N", "Si", "N", "N", "Si", "N", "Mo", "N", "Si", "N", "N", "Si", "N", "Mo", "N", "Si", "N", "N", "Si", "N", "Mo", "N", "Si", "N", "N", "Si", "N", "Mo", "N", "Si", "N", "N", "Si", "N", "Mo", "N", "Si", "N", "N", "Si", "N", "Mo", "N", "Si", "N", "N", "Si", "N", "Mo", "Mo", "Mo", "Mo", "Mo", "Mo", "Mo", "Mo", "Mo", "Mo", "Mo", "Mo", "Mo", "Mo", "Mo", "Mo", "Mo", "Mo", "Mo", "Mo", "Mo", "Mo", "Mo", "Mo", "Mo", "Mo", "Mo", "Mo", "Mo", "Mo"], "positions_A": [[-6.746, 1.669, 20.662], [-6.752, 3.34, 21.922], [-6.751, 3.338, 23.658], [-5.306, 2.504, 24.16], [-6.753, 3.345, 19.407], [-6.738, 3.356, 17.72], [-5.318, 2.505, 17.162], [-8.199, 4.173, 20.658], [-8.197, 5.841, 21.919], [-8.195, 5.84, 23.656], [-6.75, 5.007, 24.16], [-8.204, 5.832, 19.388], [-8.188, 5.851, 17.687], [-6.737, 5.02, 17.163], [-5.304, 4.172, 20.672], [-5.303, 5.843, 21.922], [-5.305, 5.84, 23.658], [-3.86, 5.006, 24.16], [-5.297, 5.843, 19.406], [-5.289, 5.826, 17.719], [-3.849, 4.992, 17.162], [-6.75, 6.673, 20.662], [-6.748, 8.341, 21.919], [-6.75, 8.342, 23.656], [-5.304, 7.51, 24.159], [-6.735, 8.34, 19.388], [-6.756, 8.34, 17.688], [-5.31, 7.482, 17.096], [-2.415, 4.174, 20.662], [-2.414, 5.844, 21.919], [-2.416, 5.84, 23.656], [-0.971, 5.007, 24.159], [-2.418, 5.856, 19.388], [-2.405, 5.834, 17.688], [-0.967, 5.007, 17.176], [-3.856, 6.679, 20.658], [-3.86, 8.343, 21.913], [-3.861, 8.342, 23.652], [-2.417, 7.509, 24.159], [-3.859, 8.344, 19.342], [-3.856, 8.343, 17.632], [-2.383, 7.515, 17.096], [-5.301, 9.171, 20.658], [-5.304, 10.843, 21.922], [-5.305, 10.844, 23.658], [-3.86, 10.01, 24.159], [-5.306, 10.839, 19.406], [-5.32, 10.843, 17.72], [-3.876, 10.032, 17.095], [-0.034, -0.024, 14.796], [-2.857, 3.316, 14.797], [-4.34, -0.791, 14.794], [-4.803, 1.676, 13.992], [-0.484, 2.484, 13.992], [-1.941, -1.66, 13.992], [-2.408, 0.834, 13.201], [-5.297, 4.17, 13.201], [-6.742, 0.0, 13.201], [0.0, 0.0, 12.264], [-2.889, 3.336, 12.264], [-4.334, -0.834, 12.264], [-4.816, 1.668, 11.322], [-0.482, 2.502, 11.322], [-1.926, -1.668, 11.322], [-2.408, 0.834, 10.403], [-5.297, 4.17, 10.403], [-0.963, 5.004, 10.403], [0.0, 0.0, 9.476], [-2.889, 3.336, 9.476], [-4.334, -0.834, 9.476], [-4.816, 1.668, 8.456], [-0.482, 2.502, 8.456], [-3.371, 5.838, 8.456], [-2.408, 0.834, 7.712], [-3.852, -3.336, 7.712], [-0.963, 5.004, 7.712], [0.0, 0.0, 7.0], [-2.889, 3.336, 7.0], [-4.334, -0.834, 7.0]]}, "structure_after_dft": {"cell_A": [[-1.445, 7.507, 0.0], [-5.779, -5.004, 0.0], [0.0, 0.0, 31.16]], "symbols": ["Mo", "N", "Si", "N", "N", "Si", "N", "Mo", "N", "Si", "N", "N", "Si", "N", "Mo", "N", "Si", "N", "N", "Si", "N", "Mo", "N", "Si", "N", "N", "Si", "N", "Mo", "N", "Si", "N", "N", "Si", "N", "Mo", "N", "Si", "N", "N", "Si", "N", "Mo", "N", "Si", "N", "N", "Si", "N", "Mo", "Mo", "Mo", "Mo", "Mo", "Mo", "Mo", "Mo", "Mo", "Mo", "Mo", "Mo", "Mo", "Mo", "Mo", "Mo", "Mo", "Mo", "Mo", "Mo", "Mo", "Mo", "Mo", "Mo", "Mo", "Mo", "Mo", "Mo", "Mo", "Mo"], "positions_A": [[-6.761, 1.653, 20.76], [-6.765, 3.323, 22.003], [-6.764, 3.322, 23.737], [-5.319, 2.488, 24.233], [-6.767, 3.322, 19.524], [-6.758, 3.331, 17.806], [-5.326, 2.488, 17.304], [-8.212, 4.156, 20.756], [-8.21, 5.823, 22.001], [-8.208, 5.824, 23.736], [-6.763, 4.991, 24.233], [-8.217, 5.82, 19.514], [-8.207, 5.829, 17.787], [-6.76, 4.995, 17.306], [-5.318, 4.156, 20.765], [-5.317, 5.826, 22.003], [-5.318, 5.825, 23.737], [-3.873, 4.99, 24.233], [-5.317, 5.828, 19.523], [-5.314, 5.814, 17.805], [-3.871, 4.984, 17.305], [-6.765, 6.657, 20.76], [-6.761, 8.325, 22.001], [-6.763, 8.326, 23.736], [-5.318, 7.493, 24.232], [-6.755, 8.321, 19.513], [-6.768, 8.324, 17.786], [-5.326, 7.475, 17.239], [-2.43, 4.158, 20.76], [-2.429, 5.827, 22.001], [-2.429, 5.825, 23.736], [-0.984, 4.99, 24.231], [-2.428, 5.834, 19.514], [-2.425, 5.821, 17.787], [-0.985, 4.99, 17.306], [-3.872, 6.662, 20.756], [-3.874, 8.327, 21.998], [-3.874, 8.327, 23.734], [-2.43, 7.493, 24.232], [-3.874, 8.326, 19.482], [-3.874, 8.326, 17.744], [-2.41, 7.494, 17.242], [-5.316, 9.157, 20.756], [-5.318, 10.826, 22.003], [-5.318, 10.828, 23.737], [-3.874, 9.994, 24.232], [-5.317, 10.826, 19.522], [-5.329, 10.829, 17.804], [-3.885, 10.01, 17.241], [-0.035, -0.004, 14.583], [-2.868, 3.307, 14.584], [-4.319, -0.8, 14.585], [-4.824, 1.674, 13.843], [-0.471, 2.508, 13.843], [-1.927, -1.68, 13.842], [-2.408, 0.834, 13.108], [-5.297, 4.17, 13.108], [-6.742, 0.0, 13.108], [0.0, 0.0, 12.069], [-2.889, 3.336, 12.069], [-4.334, -0.834, 12.069], [-4.816, 1.668, 11.238], [-0.482, 2.502, 11.238], [-1.926, -1.668, 11.238], [-2.408, 0.834, 10.202], [-5.297, 4.17, 10.202], [-0.963, 5.004, 10.202], [0.0, 0.0, 9.354], [-2.889, 3.336, 9.354], [-4.334, -0.834, 9.354], [-4.816, 1.668, 8.293], [-0.482, 2.502, 8.293], [-3.371, 5.838, 8.293], [-2.408, 0.834, 7.59], [-3.852, -3.336, 7.59], [-0.963, 5.004, 7.59], [0.0, 0.0, 6.876], [-2.889, 3.336, 6.876], [-4.334, -0.834, 6.876]]}}], "notes_on_the_results": {"notes": ["in the slab's own method the sheet's conduction edge lies at −0.08 eV from the Fermi level, so with 0.1 eV of smearing electrons enter that band and hold the Fermi level there; the electron barrier uses HSE06's edge with its spin–orbit shift, which lies at +0.07 eV from that one"]}, "run_times": ["starting structure from the learned potential PET-MAD, 2 runs (76 to 79 atoms): 58 to 92 s each on 16 vCPUs (AMD EPYC).", "r²SCAN+rVV10 relaxation in our DFT code, 2 runs (76 to 79 atoms): 418 to 941 s each on 16 vCPUs (AMD EPYC, Intel Xeon).", "r²SCAN+rVV10 single point in our DFT code, 2 runs (76 to 79 atoms): 98 to 158 s each on 60 vCPUs (AMD EPYC, Intel Xeon).", "r²SCAN+rVV10 single points on the whole and its two parts in our DFT code, 2 runs (76 to 79 atoms): 142 to 255 s each on 16 vCPUs (AMD EPYC, Intel Xeon)."]}